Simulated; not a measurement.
{"film": "amorphous In–Zn oxide (In:Zn = 1:1)", "defect": "an oxygen vacancy", "method": "Plane-wave PAW DFT in VASP 6.6.1, with the potentials In_d, Ga_d_GW, Zn, O and H, at 450 eV, in a periodic amorphous cell of about 72 metal atoms, made self-consistent at the one k-point (¼, ¼, ¼). Each run begins with a rough one in PBEsol, which in a charged cell gives a BRMIX warning, as it starts from neutral atoms. Every run is a single point at a structure that r²SCAN relaxed in our DFT code, in a cell that a learned potential had quenched. A defect's structure is a minimum from a search about one site. It needn't be the lowest there, nor its charge the stable one. The cell has one defect for about 100 O, and a uniform background cancels any charge. Its O are matched to the perfect film's by the least movement, which also names any vacant site, and a distance from the defect is from the nearest of that site and its H. r²SCAN and LAK are meta-GGAs, and HSE06 is a screened hybrid. A quadrupole coupling, as NMR sees it, is C_Q = eQV_zz/h, where V_zz is the largest principal value in size of the electric field gradient at the nucleus, with the atoms at rest and no spin. η is that tensor's asymmetry, from 0 to 1, and near 1 the sign of C_Q means little. Q is 2.85783 for ²H, −25.58 for ¹⁷O, 772 for ¹¹⁵In, 107 for ⁷¹Ga and 122 for ⁶⁷Zn, in mb (Pyykkö, Mol. Phys. 116, 1328, 2018), the last good to 8%. The cores are frozen, so their polarisation is left out. The atoms described are any H, any hydroxyl's O, the nearest metal to any H on metal and, where electrons are trapped, the nearby metal or pair of metals whose spheres gain most s electrons in r²SCAN. Beside an H, those must also match the metals that hold the electrons in our DFT code. If that leaves no O or no metal, the most changed one is added, which is that within 4 Å whose 1s level the defect moves most, up or down. In, Ga and Zn count as bonded to O within 2.65, 2.35 and 2.5 Å, and to H within 2.45, 2.2 and 2.25, and H to O within 1.3.", "film's_making": "The film is modelled by 7 cubic, periodic and stoichiometric cells of 162 atoms, with no surface and no hydrogen of their own. A learned potential cooled each from a melt, at 10 K/ps from 1,900 to 700 K, at no pressure. 5 more of this film's cells were dropped for beginning to crystallise. r²SCAN relaxed the cells to zero pressure, though a cube keeps a shear stress of about 1 GPa, and aged them: it put a vacancy (neutral, and +2) or a proton at each O, or a hydride beside each metal atom, relaxed, undid that and relaxed again, and kept any form that was over 0.04 eV lower with no O–O or metal–metal bond. A wider search can still find lower ones. A sputtered or ALD film isn't made so, and its structure may differ.", "known_errors": "Against PySCF's r²SCAN with all electrons in 11 small molecules, the gradients at In, Ga and Zn were on average 10 to 12% too small with the usual potentials, and 2 to 4% with semicore ones, which free the next s and p shells. With either they were about 4% too small at O, and 3% too large at H. In four cells of amorphous InGaZnO₄, semicore potentials raised In's by 10%, Ga's by 9% and Zn's by 4%. No value here is corrected for that. In five defects' cells with the usual potentials, a cutoff of 600 eV or four k-points moved an element's in r²SCAN by under 1% on average. No larger cell was tried, and no second code has repeated a film.", "lab_check": "Against seven measured couplings of Zn, Ga and O in crystalline oxides and hydroxides, r²SCAN's median miss was 20%, which misses our bar of 15%, LAK's 20% and HSE06's 18%. r²SCAN's were 20 to 26% too small at three Ga, 43% at the one Zn, and up to 17% too large at three O. With semicore potentials, which we tried afterwards, its median miss was 18%. We found none at In or H, or in a film.", "series": "Quadrupole couplings: oxygen vacancies in amorphous In–Zn oxide (In:Zn = 1:1)", "cell": {"name": "cell 3, site 153", "atoms_with_no_defect": "In36 Zn36 O90", "side_Å": 12.68, "film's_density_g/cm³": 6.32}, "charge": "+2", "metals_about_the_vacant_site_in_the_perfect_film": "In4", "atoms_within_4_Å_of_the_defect_or_described_below,_by_their_numbers_in_this_cell,_xyz_in_Å": "the vacant site: 0.00 0.00 0.00; In 8: 0.45 0.47 -1.68; O 151: -0.89 0.84 1.41; O 153: 0.93 -1.47 -0.85; O 110: 1.70 1.26 -0.09; In 22: 2.05 -0.83 0.77; In 12: 0.48 2.42 1.13; In 25: -2.21 -1.26 -0.98; O 158: -0.84 1.94 -2.24; O 148: -0.97 -0.98 -2.78; O 150: 1.67 -0.33 2.78; In 2: -0.61 0.00 3.32; O 111: -3.03 -1.25 0.91; O 79: -3.29 1.04 -0.60; O 157: 2.33 0.22 -2.65; In 35: -3.12 0.83 1.49; In 32: -2.16 2.76 -0.81; O 107: -1.46 -3.31 -0.93; O 81: -0.42 3.80 -0.15; O 78: -0.86 -2.11 3.08; In 9: 1.97 -1.98 -2.69", "about_this_form": ["This form is a minimum in r²SCAN, but not in HSE06. Relaxing it in HSE06 in our DFT code led to another structure, with a move of 0.5 Å. All values here, HSE06's included, are at r²SCAN's structure.", "A wider search in r²SCAN has since found a lower form at this site and charge.", "The film doesn't go back once this defect is undone, so its changes include a lasting rearrangement."], "nuclei": [{"nucleus": "¹⁷O of atom 157", "is": "the most changed O within 4 Å", "neighbours_(and_how_many_O_each_metal_has)": "Zn at 1.96 Å (4 O), In at 2.12 Å (5 O), In at 2.13 Å (5 O), In at 2.23 Å (5 O)", "from_the_defect_Å": 3.53, "in_the_perfect_film": "Zn at 2.04 Å (4 O), In at 2.07 Å (5 O), In at 2.14 Å (5 O), In at 2.28 Å (6 O)", "moved_from_there_Å": 0.13, "in_the_perfect_film_in_r²SCAN": {"C_Q_MHz": -1.94, "η": 0.37}, "C_Q_MHz": {"r²SCAN": -1.87, "LAK": -1.77, "HSE06": -2.0}, "η": {"r²SCAN": 0.53, "LAK": 0.62, "HSE06": 0.47}}, {"nucleus": "¹¹⁵In of atom 22", "is": "the most changed metal within 4 Å", "neighbours": "O at 2.07, 2.10, 2.13, 2.18 and 2.29 Å; nearest metal In at 3.13 Å", "from_the_defect_Å": 2.34, "in_the_perfect_film": "O at 2.04, 2.06, 2.24, 2.25 and 2.28 Å; nearest metal Zn at 2.96 Å", "moved_from_there_Å": 0.51, "in_the_perfect_film_in_r²SCAN": {"C_Q_MHz": -383, "η": 0.66}, "C_Q_MHz": {"r²SCAN": -176, "LAK": -174, "HSE06": -186}, "η": {"r²SCAN": 0.53, "LAK": 0.52, "HSE06": 0.54}}], "other_atoms_within_4_Å": {"columns": "the atom (and its neighbours), its distance from the defect in Å, C_Q in MHz in the perfect film in r²SCAN, the same here in r²SCAN, LAK and HSE06, and η here in r²SCAN", "rows": ["In 8 (5 O) 1.81 -297 -308 -306 -329 0.71", "O 151 (In3, was In4) 1.87 1.77 3.73 3.39 3.99 0.69", "O 153 (In3, was In3Zn) 1.94 2.28 3.06 2.87 3.22 0.41", "O 110 (In3, was In3Zn) 2.12 3.96 -1.88 -1.66 -2.08 0.84", "In 12 (4 O, was 5 O) 2.71 237 -154 -154 -164 0.60", "In 25 (5 O, was 6 O) 2.73 103 299 295 317 0.66", "O 158 (In2Zn) 3.07 5.27 5.85 5.46 6.14 0.55", "O 148 (In3Zn, was In4Zn) 3.10 3.39 5.21 5.01 5.43 0.48", "O 150 (In3Zn, was In2Zn) 3.26 2.21 1.32 1.25 1.48 0.25", "In 2 (6 O, was 5 O) 3.38 -285 -262 -260 -279 0.30", "O 111 (In3Zn) 3.41 -3.02 -4.24 -4.08 -4.43 0.55", "O 79 (In4) 3.50 -2.17 -2.36 -2.15 -2.54 0.42", "In 35 (6 O) 3.55 155 214 212 224 0.82", "In 32 (5 O) 3.59 -118 188 187 197 0.85", "O 107 (In2Zn2) 3.74 3.57 3.81 3.53 4.04 0.94", "O 81 (In3Zn) 3.83 -2.78 -2.07 -1.95 2.22 0.99", "O 78 (In3Zn) 3.83 -2.97 -2.16 -2.02 -2.21 0.83", "In 9 (5 O, was 6 O) 3.88 -222 -118 -118 -126 0.77"]}, "run_times": ["r²SCAN ground state, with core levels and field gradients, in VASP, 2 runs (161 to 162 atoms): 647 to 737 s each on 16 vCPUs (AMD EPYC, Intel Xeon).", "LAK ground state, with core levels and field gradients, in VASP (161 atoms): 677 s on 16 vCPUs (Intel Xeon).", "HSE06 ground state, with core levels and field gradients, in VASP (161 atoms): 2,136 s on 16 vCPUs (AMD EPYC)."]}